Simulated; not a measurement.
{"formula": "Sr6N3H2I", "space_group": "P-3m1", "property": "electric field gradients and quadrupole couplings", "method": {"name": "r²SCAN", "program": "dft", "known_error": "In our tests on 74 crystals, 83 quadrupole couplings of various elements lay typically 10% from the measured ones, and within 25% four times in five, though small ones can be far off."}, "notes": ["The gradients are for atoms at rest. Vzz is the tensor's principal value of largest size. A coupling is the size of eQVzz/h, for the isotope's tabulated quadrupole moment Q (Stone, IAEA, INDC(NDS)-0833, 2021). A site's number counts its element's sites in the structure's order.", "Spin–orbit coupling is left out, which can move the gradients at and beside I. In our tests it moved some heavy elements' by next to nothing, and Bi's in Bi₂Se₃ by over half.", "Our tests had no ²H, and no ¹⁴N in a molecule. Where water or a CH₃, NH₃ or NH₄ group turns, a measured coupling is an average, and can be far smaller.", "The remaining notes are on the crystal's structure and ground state.", "The gap in r²SCAN is typically 20 to 30% too narrow, by our tests."], "values": {"sites": {"Sr1": {"Vzz_1e21_V_per_m2": 5.39, "asymmetry": 0.0, "isotope": "87Sr", "quadrupole_coupling_size_MHz": 39.8, "highest_NQR_line_MHz": 6.63}, "Sr2": {"Vzz_1e21_V_per_m2": 5.44, "asymmetry": 0.0, "isotope": "87Sr", "quadrupole_coupling_size_MHz": 40.1, "highest_NQR_line_MHz": 6.69}, "Sr3": {"Vzz_1e21_V_per_m2": 2.5, "asymmetry": 0.0, "isotope": "87Sr", "quadrupole_coupling_size_MHz": 18.5, "highest_NQR_line_MHz": 3.08}, "N1": {"Vzz_1e21_V_per_m2": 1.3, "asymmetry": 0.0, "isotope": "14N", "quadrupole_coupling_size_MHz": 0.64, "highest_NQR_line_MHz": 0.48}, "N2": {"Vzz_1e21_V_per_m2": 1.24, "asymmetry": 0.0, "isotope": "14N", "quadrupole_coupling_size_MHz": 0.611, "highest_NQR_line_MHz": 0.458}, "H": {"Vzz_1e21_V_per_m2": 0.015, "asymmetry": 0.0, "isotope": "2H", "quadrupole_coupling_size_MHz": 0.001, "highest_NQR_line_MHz": 0.0008}, "I": {"Vzz_1e21_V_per_m2": 22.8, "asymmetry": 0.0, "Vzz_axis": "along c", "isotope": "127I", "quadrupole_coupling_size_MHz": 379, "highest_NQR_line_MHz": 114}}}, "structure": {"cell": {"a": 3.886, "c": 20.344}, "sites": [["Sr", "2c", 0, 0, 0.2403], ["Sr", "2d", "1/3", "2/3", 0.0659], ["Sr", "2d", "1/3", "2/3", 0.6279], ["N", "1a", 0, 0, 0], ["N", "2d", "1/3", "2/3", 0.3063], ["H", "2d", "1/3", "2/3", 0.8469], ["I", "1b", 0, 0, 0.5]], "relaxed_in": "r²SCAN", "starting_structure": "a calculated one, made by putting other elements into a structure from the Materials Project or the Crystallography Open Database and relaxing it with the learned potential PET-OMat"}, "ground_state": {"method": "r²SCAN", "program": "dft", "energy_above_hull_meV_per_atom": 11, "magnetic_order": "none"}, "notes_on_the_results": {"notes": ["By Löwdin's projections, I's p orbital along the axis of Vzz holds 1.68 electrons, and the two across it 1.80 each on average. These counts move charge from anions to cations, so they compare only between sites with like neighbours, and to about 0.03 electron. In our tests an imbalance of under 0.2 electron followed the gradient poorly."]}, "run_times": {"this_property": ["r²SCAN single point with electric field gradients (12 atoms, 200 k-points): 11 s on 4 vCPUs (AMD EPYC).", "r²SCAN single point (12 atoms, 200 k-points): 10 s on 4 vCPUs (AMD EPYC).", "Together these used 84 vCPU-seconds."]}}